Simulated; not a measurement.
{"formula": "ZnCr2O4", "space_group": "Fd-3m", "property": "dielectric response", "method": {"name": "r²SCAN+U (U = 1 eV on Cr) finite displacements for the vibrations and the Born charges, by forces and Berry phases, and HSE06 perturbation theory for the electronic permittivity, at 0 K, in its magnetic order and averaged over that order's domains", "program": "dft", "known_error": "In our tests of this method on magnetic insulators in which HSE06 gave a value, most of them with a U, the electronic permittivity was typically 5% from the measured one (12 crystals, whose mean errors reached 10%), and the static one typically 7% (15, many measured at room temperature, whose mean errors reached 21%)."}, "notes": ["The indices and the reflectance, at normal incidence, hold well below the gap and above the vibrations, and the polarisability is by Clausius and Mossotti's relation.", "Tensors have x along a and y in the plane of a and b, and a Born tensor is that of the atom at its site's listed position, with a row for each direction of the field.", "The listed frequencies are harmonic, at Γ and transverse, with each degenerate set given once. Stability away from Γ wasn't calculated.", "The remaining notes are on the crystal's structure and ground state.", "In our tests on oxides, the gap in r²SCAN with a U missed measured ones by 0.5 eV on average, and was about as often too wide as too narrow.", "r²SCAN+U can choose the wrong magnetic order, or give one to a crystal that really has none."], "caution": "Some of these results are doubtful; see the notes after them.", "values": {"static_permittivity": 9.2, "electronic_permittivity": 4.38, "ionic_permittivity": 4.82, "refractive_index": 2.09, "principal_refractive_indices": [2.093, 2.093, 2.093], "birefringence": 0.0, "reflectance_below_the_gap": 0.125, "electronic_polarisability_Å3_per_formula_unit": 9.14, "static_permittivity_tensor": [[9.2, 0, 0], [0, 9.2, 0], [0, 0, 9.2]], "electronic_permittivity_tensor": [[4.38, 0, 0], [0, 4.38, 0], [0, 0, 4.38]], "born_charges_e": [{"site": "Zn", "mean": 2.31}, {"site": "Cr", "mean": 2.97, "tensor": [[2.97, 0.6, 0.6], [0.6, 2.97, 0.6], [0.6, 0.6, 2.97]]}, {"site": "O", "mean": -2.06, "tensor": [[-2.06, 0.02, 0.02], [0.02, -2.06, 0.02], [0.02, 0.02, -2.06]]}], "infrared_active_frequencies_cm-1": [185, 364, 489, 608], "permittivity_that_each_adds": [0.76, 0.37, 3.12, 0.57], "other_optical_frequencies_cm-1": [183, 208, 311, 434, 454, 457, 463, 491, 507, 604, 654, 687], "highest_polar_longitudinal_frequency_cm-1": 716}, "measured": ["The measured highest Raman-active phonon that isn't an LO mode is 688 cm⁻¹, at room temperature, by Raman scattering, on a single crystal (Kant et al., Physical Review B, 2009).", "A measured frequency includes anharmonicity, which a harmonic one leaves out, and a mode that the measurement doesn't see can lie higher.", "Measured: highest zone-centre phonon 692 cm⁻¹ (cubic spinel, single crystal, Raman scattering).", "Measured: highest zone-centre phonon 688 cm⁻¹ (cubic spinel, single crystal, 300 K, Raman scattering).", "Measured: highest zone-centre phonon 684 cm⁻¹ (cubic normal spinel, powder, 300 K, Raman)."], "structure": {"origin_choice": 2, "cell": {"a": 8.33}, "sites": [["Zn", "8a", 0.125, 0.125, 0.125], ["Cr", "16d", 0.5, 0.5, 0.5], ["O", "32e", 0.2612, 0.2612, 0.2612]], "relaxed_in": "r²SCAN+U (U = 1 eV on Cr)", "starting_structure": "a calculated one from the Open Quantum Materials Database"}, "ground_state": {"method": "r²SCAN+U", "program": "dft", "energy_above_hull_meV_per_atom": 0, "magnetic_order": "antiferromagnetic"}, "notes_on_the_results": {"notes": ["Those differ slightly, which adds to the error of any difference between the runs, and can by itself fail a check.", "Perturbation theory here doesn't take r²SCAN with spin, so the electronic permittivity is HSE06's, on the same structure. The field's k-mesh was a little too coarse. So HSE06's response is corrected by half of the change that PBEsol+U shows from that mesh to a converged one, since HSE06's electronic permittivity changed by about that share in our tests. Uncorrected, the mean electronic permittivity is 4.32.", "Of the 4.82 that the ions add to the mean permittivity, 3.12 comes from the vibration at 489 cm⁻¹ (kinetic energy 67% O and 33% Cr), 0.76 from that at 185 cm⁻¹ (57% Zn, 29% Cr and 14% O) and 0.57 from that at 608 cm⁻¹ (77% O and 22% Cr). The polar vibrations' mean frequency, weighted by what each adds and taken over inverse squares, is 349 cm⁻¹.", "The lowest optical vibration's kinetic energy is 95% Zn, and the highest one's 100% O.", "The structure's symmetry forbids piezoelectricity.", "For comparison, the crystal was relaxed again and calculated wholly in PBEsol, with a U of 2.8 eV on Cr. Its volume there is 0.6% smaller. Its gap on the k-mesh is then 2.73 eV. That gives a mean electronic permittivity of 5.23 and a static one of 9.85, with the lowest vibration at 178 cm⁻¹. That relaxation, and any run in PBEsol with phonons or Berry phases, count in this record's times, but not in its values.", "The remaining notes are on the crystal's structure and ground state.", "The crystal's relaxation began in space group I4_1/amd with 14 atoms in the primitive cell, and ended within 0.03 Å of the higher symmetry of space group Fd-3m.", "Learned potentials relaxed some other structures of this formula and put them higher, and DFT didn't calculate them, so one may still be lower.", "In its magnetic order, a distortion strains the crystal by up to 0.2% and shifts atoms by up to 0.01 Å, which is averaged out in the structure that is given."]}, "run_times": {"this_property": ["r²SCAN+U finite-difference Γ-point phonons with their ground state (28 atoms, 32 k-points, spin-polarised): 21 min on 16 vCPUs (Intel Xeon).", "r²SCAN+U single point with Berry-phase polarisation (28 atoms, 48 k-points, spin-polarised): 6.3 min on 4 vCPUs (Intel Xeon).", "r²SCAN+U single point with Berry-phase polarisation, 22 runs (28 atoms, 48 k-points, spin-polarised): 14 to 46 s each on 16 vCPUs, summing to 10 min.", "HSE06 single point (28 atoms, 8 k-points, spin-polarised): 23 s on 16 vCPUs (Intel Xeon).", "HSE06 DFPT permittivity and Born charges with their ground state (28 atoms, 8 k-points, spin-polarised): 16 min on 16 vCPUs (Intel Xeon).", "PBEsol+U single point, 2 runs (28 atoms, spin-polarised): 23 s (32 k-points) and 47 s (150 k-points) on 4 vCPUs (Intel Xeon).", "PBEsol+U single point (28 atoms, 150 k-points, spin-polarised): 10 s on 16 vCPUs (AMD EPYC).", "PBEsol+U single point with band energies, 5 runs (28 atoms, 150 k-points, spin-polarised): from 21 s (bands at 4 k-points) to 39 s (bands at 34 k-points) on 16 vCPUs, summing to 2.6 min.", "PBEsol+U DFPT permittivity and Born charges with their ground state (28 atoms, 8 k-points, spin-polarised): 58 s on 16 vCPUs (Intel Xeon).", "PBEsol+U DFPT permittivity and Born charges with their ground state (28 atoms, 72 k-points, further k-points of its own for the field's response, spin-polarised): 35 s on 16 vCPUs (AMD EPYC).", "PBEsol+U relaxation (28 atoms, 32 k-points, spin-polarised, 6 steps): 16 s on 16 vCPUs (Intel Xeon).", "PBEsol+U DFPT Γ-point phonons, permittivity and Born charges with their ground state (28 atoms, 64 k-points, further k-points of its own for the field's response, spin-polarised): 94 s on 16 vCPUs (AMD EPYC).", "Together these used 15 vCPU-hours."]}}